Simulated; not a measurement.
{"formula": "TlNdMo2O8", "space_group": "P4/nnc", "property": "Raman spectrum", "method": {"name": "harmonic modes at Γ, from force constants, Born charges and Raman tensors by perturbation theory in r²SCAN, with Placzek's formula for a powder's areas at 532 nm and 300 K, off resonance", "program": "Our DFT code, with our own scripts for the modes, their symmetries and their areas", "known_error": "In our tests on 40 insulators, half of 110 measured Raman lines were met within 1.4%, and nine in ten within 7%; the line of largest area was the one that is measured strongest in 8 of 10 crystals (whose spectra we took from memory), and no efficiency was set against a measured one."}, "notes": ["Strongest means of largest area. Widths aren't calculated, and a narrow line may stand taller.", "Only a few kinds of bond are examined in naming a mode's motion, so it may also stretch others.", "The vibrations are calculated without spin–orbit coupling, which can shift them with such heavy atoms.", "Our tests of these vibrations against measurement had no crystal with a partly filled 4f shell in the core.", "The remaining notes are on the crystal's structure and ground state.", "Nd is calculated as trivalent, with its 4f electrons held in the core, so their moment and levels are left out. Its PAW file is pslibrary's, regenerated with an added f projector that was set by agreement with VASP.", "The gap in r²SCAN is usually too narrow, but the 4f levels that are left out, above all Pr's and Tb's, can really lie inside a wide gap, and make the real one narrower still.", "The ground state's values with spin–orbit coupling are our DFT code's without it, plus the changes that VASP finds in r²SCAN, since our DFT code can't add it with our PAW files that hold 4f electrons in the core."], "structure": {"origin_choice": 2, "cell": {"a": 6.291, "c": 9.58}, "sites": [["Tl", "2a", 0.25, 0.25, 0.25], ["Nd", "2b", 0.25, 0.25, 0.75], ["Mo", "4d", 0.25, 0.75, 0], ["O", "16k", 0.0569, 0.6341, 0.1107]], "relaxed_in": "r²SCAN", "starting_structure": "a calculated one from the Materials Project"}, "values": {"lines_allowed_by_symmetry": 21, "strongest_line_cm-1": 924, "strongest_line_percent_of_area": 30, "strongest_line_efficiency_1e-9_per_cm_per_sr": 390, "total_efficiency_1e-9_per_cm_per_sr": 1300, "lines": [{"frequency_cm-1": 33, "symmetry": "Eg", "area_percent_of_strongest": null, "kinetic_energy_and_motion": "Tl 99%"}, {"frequency_cm-1": 85, "symmetry": "Eg", "area_percent_of_strongest": 7, "kinetic_energy_and_motion": "Nd 46%, Mo 31%, O 23%"}, {"frequency_cm-1": 123, "symmetry": "Eg", "area_percent_of_strongest": "<1", "kinetic_energy_and_motion": "Mo 69%, O 30%; shifts MoO₄ groups"}, {"frequency_cm-1": 131, "symmetry": "B1g", "area_percent_of_strongest": 10, "kinetic_energy_and_motion": "Mo 63%, O 37%; shifts MoO₄ groups"}, {"frequency_cm-1": 138, "symmetry": "B2g", "area_percent_of_strongest": 1, "kinetic_energy_and_motion": "Mo 62%, O 38%; shifts MoO₄ groups"}, {"frequency_cm-1": 147, "symmetry": "Eg", "area_percent_of_strongest": 2, "kinetic_energy_and_motion": "Mo 40%, Nd 34%, O 25%"}, {"frequency_cm-1": 185, "symmetry": "Eg", "area_percent_of_strongest": 24, "kinetic_energy_and_motion": "O 93%; turns MoO₄ groups"}, {"frequency_cm-1": 203, "symmetry": "Eg", "area_percent_of_strongest": "<1", "kinetic_energy_and_motion": "O 87%; turns MoO₄ groups"}, {"frequency_cm-1": 264, "symmetry": "A1g", "area_percent_of_strongest": 19, "kinetic_energy_and_motion": "O 100%; turns MoO₄ groups"}, {"frequency_cm-1": 304, "symmetry": "B2g", "area_percent_of_strongest": 4, "kinetic_energy_and_motion": "O 89%; bends MoO₄ groups"}, {"frequency_cm-1": 314, "symmetry": "B1g", "area_percent_of_strongest": 56, "kinetic_energy_and_motion": "O 89%; bends MoO₄ groups"}, {"frequency_cm-1": 339, "symmetry": "Eg", "area_percent_of_strongest": 31, "kinetic_energy_and_motion": "O 94%; bends MoO₄ groups"}, {"frequency_cm-1": 349, "symmetry": "Eg", "area_percent_of_strongest": 1, "kinetic_energy_and_motion": "O 93%; bends MoO₄ groups"}, {"frequency_cm-1": 376, "symmetry": "B2g", "area_percent_of_strongest": 8, "kinetic_energy_and_motion": "O 93%; bends MoO₄ groups"}, {"frequency_cm-1": 379, "symmetry": "A1g", "area_percent_of_strongest": 21, "kinetic_energy_and_motion": "O 100%; bends MoO₄ groups"}, {"frequency_cm-1": 400, "symmetry": "B1g", "area_percent_of_strongest": 9, "kinetic_energy_and_motion": "O 96%; bends MoO₄ groups"}, {"frequency_cm-1": 794, "symmetry": "B2g", "area_percent_of_strongest": "<1", "kinetic_energy_and_motion": "O 80%, Mo 20%; stretches Mo–O antisymmetrically"}, {"frequency_cm-1": 796, "symmetry": "B1g", "area_percent_of_strongest": 3, "kinetic_energy_and_motion": "O 78%, Mo 22%; stretches Mo–O antisymmetrically"}, {"frequency_cm-1": 814, "symmetry": "Eg", "area_percent_of_strongest": 14, "kinetic_energy_and_motion": "O 77%, Mo 23%; stretches Mo–O antisymmetrically"}, {"frequency_cm-1": 831, "symmetry": "Eg", "area_percent_of_strongest": 26, "kinetic_energy_and_motion": "O 78%, Mo 22%; stretches Mo–O antisymmetrically"}, {"frequency_cm-1": 924, "symmetry": "A1g", "area_percent_of_strongest": 100, "kinetic_energy_and_motion": "O 100%; stretches Mo–O symmetrically"}], "optical_modes_by_where_symmetry_allows_them": {"Raman": "3A1g + 4B1g + 4B2g + 10Eg", "infrared": "5A2u + 9Eu", "neither Raman nor infrared": "4A1u + 5A2g + 3B1u + 3B2u"}, "mean_electronic_permittivity": 3.98}, "ground_state": {"method": "r²SCAN", "program": "our DFT code", "energy_above_hull_meV_per_atom": 0, "magnetic_order_without_4f_moments": "none"}, "notes_on_the_results": {"notes": ["Its lines under 50 cm⁻¹ aren't counted among the strongest, in the shares or in the efficiencies. They lie close to the laser's own line, and their areas go nearly as the inverse square of an unsure frequency. As calculated, and in percent of the strongest line above 50 cm⁻¹, the area is 4 at 33 cm⁻¹.", "In the vibration at 924 cm⁻¹, with the largest move of an atom taken as 0.1 Å, the first-order changes of length include +0.10 Å for Mo–O (1.77 Å long) and −0.08 Å for Nd–O (2.46 Å long).", "A separate calculation of its harmonic spectrum, by frozen waves, found no imaginary mode at its own wavevectors."]}, "run_times": {"this_property": ["Our DFT code, r²SCAN DFPT Γ-point phonons, permittivity and Born charges with their ground state (24 atoms, 36 k-points): 8.0 min on 16 vCPUs (Intel Xeon).", "Our DFT code, r²SCAN DFPT Raman tensors and χ⁽²⁾ with their ground state (24 atoms, 18 k-points, 144-point k-mesh for the field's response in a reduced basis): 24 min on 16 vCPUs (Intel Xeon).", "Together these used 8.5 vCPU-hours."]}}